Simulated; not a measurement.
{"formula": "CeYbCuTe3", "space_group": "Cmcm", "property": "magnetic ground state among collinear orders", "method": {"name": "r²SCAN+rVV10", "program": "dft", "known_error": "On compounds of Ce, Yb and the actinides in our tests, it told rightly whether a magnet has a net moment or is an antiferromagnet in 29 of 41, and gave moments to 30 of 43 that have no magnetic order. Its competing phases and elements may have used any of our builds. Put on one zero, their energies agreed within 0.13 meV per atom in nine of ten, but about one magnetic run in fifty ended in another state."}, "notes": ["The moments are spins alone, and a site's is that within a sphere whose radius is about 0.4 of its atom's shortest bond.", "The values with spin–orbit coupling rest on a further run, with no atom moved and the spins started along c. All the others leave it out. A small change in Ce's spin doesn't show that the coupling matters little.", "r²SCAN puts ytterbium's filled 4f states too high, so the real gap may be much wider than r²SCAN's.", "With spin–orbit coupling a gap in r²SCAN+rVV10 is usually too narrow, so it needn't be nearer the real one than the gap without.", "The moment on Ce is the spin alone, without the orbital moment, which opposes the spin and is usually larger."], "caution": "Some of these results are doubtful; see the notes after them.", "values": {"magnetic_order": "antiferromagnetic", "kind_of_order_is_decided_in_this_method": false, "net_moment_μB_per_formula_unit": 0.0, "site_moments_μB": {"Ce": [1.06, -1.06]}, "with_spin_orbit": {"sizes_of_spin_moments_μB": {"Ce": 1.05}}, "without_it_on_the_same_k_points": {"sizes_of_spin_moments_μB": {"Ce": 1.06}}, "list_of_orders": [{"order": "the ground state's order (spins opposed in all of the Ce–Ce pairs at 4.27 Å, all at 5.85 Å and half at 7.32 Å)", "energy_meV_per_magnetic_atom": -135}, {"order": "spins opposed in all of the Ce–Ce pairs at 4.27 Å, half at 5.85 Å and half at 7.32 Å", "energy_meV_per_magnetic_atom": -134}, {"order": "spins opposed in all of the Ce–Ce pairs at 4.27 Å, none at 5.85 Å and half at 7.32 Å", "energy_meV_per_magnetic_atom": -134}, {"order": "spins opposed in none of the Ce–Ce pairs at 4.27 Å, none at 5.85 Å and all at 7.32 Å", "energy_meV_per_magnetic_atom": -72}, {"order": "parallel spins", "energy_meV_per_magnetic_atom": 0}]}, "structure": {"cell": {"a": 4.275, "b": 13.997, "c": 11.718}, "sites": [["Ce", "4a", 0, 0, 0], ["Yb", "4c", 0, 0.2418, 0.25], ["Cu", "4c", 0, 0.5267, 0.25], ["Te", "4c", 0, 0.9123, 0.25], ["Te", "8f", 0, 0.3499, 0.5816]], "relaxed_in": "r²SCAN+rVV10", "starting_structure": "a calculated one from the Open Quantum Materials Database"}, "ground_state": {"method": "r²SCAN+rVV10", "program": "dft", "energy_above_hull_meV_per_atom": 80}, "notes_on_the_results": {"notes": ["By their coarse meshes of k-points, the list's energies can be several meV off.", "r²SCAN leaves the 4f electron of trivalent Ce at the Fermi level, which can make an insulator a metal. A partly filled 4f shell has several states in r²SCAN, and a calculation can end in one that is up to 0.1 eV per atom above the lowest. r²SCAN binds trivalent Yb too weakly, by about 0.6 eV for each Yb atom beyond its usual error, and divalent YbCl₂ by 0.4, in our tests against measurement.", "The magnetic order is undecided, since the states that were compared may fill their orbitals differently. The values are for the one that ends lowest. Spins are opposed in all of the Ce–Ce pairs at 4.27 Å and in all at 5.86 Å. The spins form alternating (112) layers, 3.4 Å apart.", "This is the lowest state found from ten collinear starts. The list's distances and energies, per Ce, are from rougher runs with fewer k-points, on the structure relaxed from parallel spins. With the two compared states relaxed and with the full k-points, this state lies 133 meV per Ce below parallel spins. The list leaves out further states, from −34 up.", "In our runs on such 4f spins, the parallel order and the best opposed one mostly lie within a few meV, so a difference this large probably comes from another filling of the 4f orbitals. So the order is in doubt."]}}